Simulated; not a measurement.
{"step": "AlH2(EtCp)* → AlH(EtCp)* + H*", "abbreviations": {"EtCp": "ethylcyclopentadienyl, C7H9"}, "face": "CoAl(110)", "about": "Part of a network of reactions for the thermal atomic layer deposition of CoAl on itself. The slab was cut from the crystal at rev-vdW-DF2's lattice (a = 2.839 Å), and is 6.2 Å thick, with its lowest 50% of atoms held and Al and Co outermost. It's the face that NiAl and RhAl have lowest in rev-vdW-DF2, and its surface energy is 5% above that of CoAl's own lowest, (210), at the middle of the film's range of chemical potentials. In rev-vdW-DF2's tests of this slab with Cl, CO and an adatom, a finer k-mesh than the energies' moved an energy of adsorption by up to 0.02 eV (0.8%), a wider cell (where the site was the same) by 0.006 eV (0.3%), and more held layers by 0.04 eV (1.9%), where the percentages are of those energies' mean size. The clean slab has no moment in rev-vdW-DF2, but r²SCAN+rVV10 has a magnetic state that is 41 meV an atom lower, which isn't used.", "method": "Plane-wave PAW DFT in our DFT code. rev-vdW-DF2 made the structures and vibrations, from starts that learned potentials proposed, and r²SCAN+rVV10, optB88-vdW and RPBE are single points on those structures. optB88-vdW is close kin to rev-vdW-DF2, so their agreement shows little, and RPBE has no dispersion, so it binds large fragments too weakly. A star marks what is adsorbed. Each fragment is alone in its cell on a clean face, where a film that grows is crowded and rough. Energies are electronic, with no zero-point energy unless they say so. The slab is Al32Co32, with its lowest 32 atoms held, in a cell of 0.91 nm² by 25 Å, with a dipole correction. Its k-mesh is 2×2 shifted for structures and 3×3 shifted for energies, which are extrapolated from a Gaussian smearing of 0.2 eV. Each energy had a search for lower electronic states. rev-vdW-DF2's also tested for a magnet, and the other methods have spin only where it found one. Wavenumbers are with the slab held still, so by the reduced mass the stretch of a bond to one of its atoms is too low, by up to about half where that atom is much the lighter. Reactants and products are each at their lowest found, and apart, from runs that aren't among those timed here. Free molecules and solids were relaxed in rev-vdW-DF2 too, in cells and meshes of their own, and each method has one cutoff for them and the slab. Atoms count as bonded within 1.22 times the sum of their covalent radii plus 0.1 Å, and hollows of different stacking aren't told apart.", "search": "The learned potential PET-MAD began 18 scans and 40 guesses with the bonds half made, and refined the lowest, which it also tried at 24 other places. Another learned potential climbed from 32 copies of the lowest tops. DFT tried 2 of the lowest paths, and a lower one may exist. Moves between sites and conformers are taken to be faster than the step. One calculator jumped between all these structures, which is the likely cause of any warning on its trajectory's energy.", "known_errors": ["Against 15 barriers of small molecules on Ru, Rh, Ir and NiAl, derived from measurements (three are those of functionals that match molecular beams, one of them RPBE), the mean absolute error was 0.41 eV (46% of the mean size) in rev-vdW-DF2, 0.50 (55%) in r²SCAN+rVV10, 0.35 (39%) in optB88-vdW and 0.16 (18%) in RPBE. On average rev-vdW-DF2 put the 7 from the gas 0.56 eV (77%) too low, the 5 splittings on the surface 0.29 eV (31%) too low and the 3 recombinations 0.28 eV (22%) too high. In rev-vdW-DF2, 29 differences between them of over 0.2 eV (0.87 on average) were 58% off, and 86% had the right sign. So rev-vdW-DF2 missed our pass mark (0.2 eV and 25%, with differences under 50% off and 85% right in sign). RPBE met it. Trends between faces are barely tested. No measured case had a halogen, a precursor or a large ligand, or was on Mo or a silicide.", "In all 26 whole reactions that were checked against tabulated enthalpies (of metal halides, carbonyls and RuO₄), all four methods put the way from the gaseous precursor to the film too far uphill, by a mean 1.6 to 1.9 eV a molecule (47% to 57% of the mean size). Their spread doesn't show this error, and how it's shared among the steps is unknown.", "A random 162 steps were searched again on PET-MAD alone, about three times as hard and from another seed. In rev-vdW-DF2 its top was over 0.1 eV lower (about 14% of a typical barrier) in 24, and that much higher in 11. Only 10 of the lower ones were converged saddles that lead to the products, and those were at most 0.5 eV lower.", "As a test of the program alone, VASP made r²SCAN+rVV10 single points on the same structures for 1099 steps of smaller fragments without spin. Its barriers differed from our DFT code's by a mean 0.004 eV (0.6% of their mean size), and by at most 0.03."], "outcome": "The top is a saddle that was converged on DFT's forces, with a negative curvature along its mode. DFT relaxations from its two sides gave the structures before and after it. Those could stop at 0.05 eV/Å, so either may be a shelf and no true minimum.", "top_above_the_reactants_eV": {"rev-vdW-DF2": 0.05, "r²SCAN+rVV10": 0.06, "optB88-vdW": 0.06, "RPBE": 0.05, "range": "0.01 eV, of values near zero (0.01 eV without RPBE)"}, "top_above_the_free_molecule_eV": {"rev-vdW-DF2": -3.9, "r²SCAN+rVV10": -4.55, "optB88-vdW": -3.57, "RPBE": -1.88, "range": "2.67 eV, 77% of their mean size (0.98 eV without RPBE)", "signs": "agree"}, "reaction_energy_eV": {"rev-vdW-DF2": -0.02, "r²SCAN+rVV10": -0.01, "optB88-vdW": 0.06, "RPBE": 0.04, "range": "0.08 eV, of values near zero (0.08 eV without RPBE)", "signs": "too near zero to tell"}, "rates": {"about": "By transition-state theory, at kT/h over the highest in free energy of the top and the two sides, with no tunnelling, diffusion or count of equivalent paths. Where two fragments meet, a constant is per site, and is to be multiplied by both coverages. The adsorbate's atoms vibrate harmonically on a rigid slab, with imaginary modes and those under 50 cm⁻¹ raised to that, which understates the entropy of what is loosely bound.", "°C": [200, 300, 400], "forward": {"rev-vdW-DF2_zero_point_change_to_the_top_eV": -0.04, "rev-vdW-DF2_prefactor_over_the_top_at_300_°C_per_s": "8.9e+12", "log10_rate_constant_per_s": {"rev-vdW-DF2": [12.9, 12.9, 13.0], "r²SCAN+rVV10": [12.8, 12.8, 12.9], "optB88-vdW": [12.7, 12.8, 12.8], "RPBE": [12.8, 12.9, 12.9], "range": [0.2, 0.1, 0.2], "range_without_RPBE": [0.2, 0.1, 0.2]}}, "backward": {"rev-vdW-DF2_zero_point_change_to_the_top_eV": -0.02, "rev-vdW-DF2_prefactor_over_the_top_at_300_°C_per_s": "8.0e+12", "log10_rate_constant_per_s": {"rev-vdW-DF2": [12.3, 12.5, 12.6], "r²SCAN+rVV10": [12.3, 12.4, 12.5], "optB88-vdW": [13.0, 13.0, 13.0], "RPBE": [13.0, 13.0, 13.0], "range": [0.7, 0.6, 0.5], "range_without_RPBE": [0.7, 0.6, 0.5]}}, "from_the_gas": {"about": "Of an ideal gas that is trapped at every collision, and then either leaves or takes this step, on 15 sites a nm².", "collisions_per_site_and_s_at_10_Pa": [7300.0, 6600.0, 6100.0], "log10_chance_per_collision": {"rev-vdW-DF2": [0.0, 0.0, 0.0], "r²SCAN+rVV10": [0.0, 0.0, 0.0], "optB88-vdW": [0.0, 0.0, 0.0], "RPBE": [0.0, 0.0, 0.0], "range": [0.0, 0.0, 0.0], "range_without_RPBE": [0.0, 0.0, 0.0]}}}, "in_rev-vdW-DF2": {"apart": {"AlH2(EtCp)*": "Al to 2 Al and 2 Co; C to 1 Co (×2); C to 1 Al and 1 Co (×2); C to 1 Al; H to 1 Co", "AlH(EtCp)*": "Al to 2 Al and 2 Co; C to 1 Co (×2); C to 1 Al and 1 Co (×2); H to 1 Co", "H*": "H to 2 Co"}, "along_the_path": {"before": {"eV_against_the_top_on_the_structures_mesh": -0.04, "parting_Al1–H19_Å": 1.94, "bonded": "Al to 2 Al and 2 Co; C to 1 Co (×2); C to 1 Al and 1 Co (×2); C to 1 Al; H to 1 Co"}, "top": {"eV_against_the_top_on_the_structures_mesh": 0.0, "parting_Al1–H19_Å": 2.45, "bonded": "Al to 2 Al and 2 Co; C to 1 Co (×2); C to 1 Al and 1 Co (×2); C to 1 Al; H to 1 Co"}, "after": {"eV_against_the_top_on_the_structures_mesh": -0.08, "parting_Al1–H19_Å": 3.03, "bonded": "Al to 2 Al and 2 Co; C to 1 Co (×2); C to 1 Al and 1 Co (×2); C to 1 Al; H to 2 Co"}}, "at_the_top": {"bonds_to_the_slab_Å": {"Al1–Co(s)": [2.41, 2.45], "Al1–Al(s)": [2.56, 2.91], "C9–Co(s)": [2.11], "C10–Co(s)": [2.08], "C10–Al(s)": [2.47], "C12–Co(s)": [2.08], "C12–Al(s)": [2.47], "C14–Co(s)": [2.06], "C16–Al(s)": [2.24], "H19–Co(s)": [1.55]}, "own_bonds_Å": {"C2–C6": 1.52, "C6–C9": 1.52, "C9–C10": 1.45, "C10–C12": 1.5, "C12–C14": 1.45, "Al1–C16": 2.22, "C9–C16": 1.53, "C14–C16": 1.52, "Al1–H18": 1.6}, "bader_charge_e": -0.68, "bader_charges_e": {"Al1": 1.84, "C2": 0.02, "C6": 0.05, "C9": -0.15, "C10": -0.26, "C12": -0.26, "C14": -0.2, "C16": -0.71}, "work_function_eV": {"clean": 5.0, "with_it": 4.14}, "d_band_centre_of_the_bonded_atoms_when_clean_eV": -0.72, "largest_move_of_a_slab_atom_Å": 0.17, "wavenumbers_cm-1": "379i 94 110 134 146 165 195 227 249 264 302 318 353 388 422 448 473 502 562 598 630 722 748 801 838 852 904 933 949 954 964 1012 1031 1044 1082 1147 1172 1238 1251 1275 1307 1329 1338 1378 1423 1429 1678 1822 2710 2860 2872 2906 2962 3008 3021 3027 3038", "structure_Å": "Al1 0.00 0.00 1.77; C2 5.14 0.79 2.89; H3 5.32 1.55 3.66; H4 5.82 -0.06 3.09; H5 5.46 1.24 1.92; C6 3.68 0.38 2.87; H7 3.40 0.05 3.90; H8 3.05 1.27 2.68; C9 3.27 -0.76 1.95; C10 4.10 -1.95 1.82; H11 5.07 -2.00 2.31; C12 3.22 -3.16 1.80; H13 3.55 -4.07 2.30; C14 1.85 -2.71 1.86; H15 1.10 -3.34 2.36; C16 1.82 -1.22 2.13; H17 1.51 -1.05 3.18; H18 -0.47 0.41 3.24; H19 1.50 1.81 1.09; Al(s) -1.82 1.35 -0.07; Al(s) 1.46 -1.00 -0.08; Co(s) 0.66 1.39 -0.15; Co(s) -1.01 -0.97 -0.19; Co(s) 3.94 -1.00 -0.03; Al(s) 4.81 -3.34 -0.09; Co(s) 2.31 -3.30 -0.07"}}, "notes": ["No barrier was sought between the gas and its adsorbed state."], "notes_on_the_results": {"doubts": ["AlH2(EtCp)* has a ring that lies on the slab, and holds its Al by only one carbon, so it's well on the way to splitting.", "AlH(EtCp)* has a ring that lies on the slab, and holds its Al by only one carbon, so it's well on the way to splitting."]}, "run_times": ["a search for a fragment's poses with the learned potential PET-MAD (83 atoms): 1,829 s on 16 vCPUs (Intel Xeon).", "a search for a step's saddles with the learned potential PET-MAD (83 atoms): 496 s on 16 vCPUs (AMD EPYC).", "rev-vdW-DF2 search for a saddle and its ends in our DFT code, with the learned potential PET-MAD choosing the steps (83 atoms): 307 s on 16 vCPUs (AMD EPYC).", "rev-vdW-DF2 relaxation of a slab in our DFT code (64 atoms): 17 s on 16 vCPUs (AMD EPYC).", "rev-vdW-DF2 single point on a slab in our DFT code, with a search for lower electronic states, 3 runs (64 to 83 atoms): 11 to 841 s each on 16 vCPUs (AMD EPYC, Intel Xeon).", "r²SCAN+rVV10 single point on a slab in our DFT code, with a search for lower electronic states, 2 runs (64 to 83 atoms): 66 to 101 s each on 16 vCPUs (AMD EPYC).", "optB88-vdW single point on a slab in our DFT code, with a search for lower electronic states, 2 runs (64 to 83 atoms): 23 to 46 s each on 16 vCPUs (AMD EPYC, Intel Xeon).", "RPBE single point on a slab in our DFT code, with a search for lower electronic states, 2 runs (64 to 83 atoms): 18 to 41 s each on 16 vCPUs (AMD EPYC, Intel Xeon).", "searches for saddles and their ends with a learned potential, and not DFT (83 atoms): 42 s on one shared H100.", "rev-vdW-DF2 force constants of an adsorbate by finite differences in our DFT code, 4 runs (83 atoms): 205 to 906 s each on 16 vCPUs (AMD EPYC, Intel Xeon)."]}